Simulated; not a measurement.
{"formula": "CaPd(BO3)2", "space_group": "R-3", "property": "electric field gradients and quadrupole couplings", "method": {"name": "r²SCAN", "program": "dft", "known_error": "In our tests on 74 crystals, 83 quadrupole couplings of various elements lay typically 10% from the measured ones, and within 25% four times in five, though small ones can be far off."}, "notes": ["The gradients are for atoms at rest. Vzz is the tensor's principal value of largest size. A coupling is the size of eQVzz/h, for the isotope's tabulated quadrupole moment Q (Stone, IAEA, INDC(NDS)-0833, 2021).", "The remaining notes are on the crystal's structure and ground state.", "In our tests on compounds of Rh, Ir, Pd, Pt or Au with oxygen or a halogen, the gap in r²SCAN was typically 30 to 50% narrower than HSE06's, which may itself be too wide."], "values": {"sites": {"Ca": {"Vzz_1e21_V_per_m2": -2.95, "asymmetry": 0.0, "isotope": "43Ca", "quadrupole_coupling_size_MHz": 2.91, "highest_NQR_line_MHz": 0.624}, "Pd": {"Vzz_1e21_V_per_m2": null}, "B": {"Vzz_1e21_V_per_m2": 2.72, "asymmetry": 0.0, "Vzz_axis": "along c", "isotope": "11B", "quadrupole_coupling_size_MHz": 2.67, "highest_NQR_line_MHz": 1.34}, "O": {"Vzz_1e21_V_per_m2": 10.6, "asymmetry": 0.72, "isotope": "17O", "quadrupole_coupling_size_MHz": 6.59, "highest_NQR_line_MHz": 1.82}}}, "structure": {"cell": {"a": 4.777, "c": 16.016}, "sites": [["Ca", "3a", 0, 0, 0], ["Pd", "3b", 0, 0, 0.5], ["B", "6c", 0, 0, 0.2341], ["O", "18f", 0.0274, 0.2999, 0.2393]], "relaxed_in": "r²SCAN", "starting_structure": "a calculated one from the Open Quantum Materials Database"}, "ground_state": {"method": "r²SCAN", "program": "dft", "energy_above_hull_meV_per_atom": 20, "magnetic_order": "none"}, "notes_on_the_results": {"notes": ["In 10²¹ V/m², Vzz comes out as −0.64 (asymmetry 0.00) at Pd. That isn't given as a value, since it's what is left of large parts that cancel, on which our codes have disagreed.", "By Löwdin's projections, B's p orbital along the axis of Vzz holds 0.52 electrons, and the two across it 0.64 each on average. These counts move charge from anions to cations, so they compare only between sites with like neighbours, and to about 0.03 electron. In our tests an imbalance of under 0.2 electron followed the gradient poorly."]}, "run_times": {"this_property": ["r²SCAN single point with electric field gradients (10 atoms, 432 k-points): 7 s on 4 vCPUs (AMD EPYC).", "r²SCAN single point (10 atoms, 432 k-points): 7 s on 4 vCPUs (AMD EPYC).", "Together these used 56 vCPU-seconds."]}}